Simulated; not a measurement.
{"formula": "PaGeS4", "space_group": "I4_1/amd", "property": "relaxed structure and formation energy", "method": {"name": "r²SCAN", "program": "dft", "known_error": "On compounds of Pa to Cm in our tests, with or without rVV10, it missed over 50 measured formation enthalpies by 0.07 to 0.08 eV per atom and 147 volumes by 2.2% on average. Its competing phases and elements may have used any of our builds. Put on one zero, their energies agreed within 0.13 meV per atom in nine of ten, but about one magnetic run in fifty ended in another state."}, "notes": ["A learned potential took the relaxation's first steps, and DFT finished it. No distortion of lower symmetry was looked for, except any that an order of spins or orbitals brings, so the crystal may be unstable against one.", "The values with spin–orbit coupling rest on a further run, with no atom moved. All the others leave it out. With Pa to Cm we haven't tested the coupling's effect on the formation energy against measurement, and it can differ much between functionals and between programs.", "The hull is built from a list of measured and predicted phases of these elements, in the same method. Most of those were relaxed by a learned potential and then loosely by DFT, which in a few left the potential's cell as it was.", "In our tests the cohesive energies of Th to Cm missed by up to 1 eV per atom.", "The states at the Fermi level are averaged over about 0.1 eV.", "Our list of phases has no other structure of this formula, so none was compared.", "Few compounds of Pa have been made, so a missing competing phase is likelier than usual.", "Protactinium has no stable isotope, so this crystal is radioactive."], "values": {"formation_energy_eV_per_atom": -1.102, "energy_above_hull_meV_per_atom": 79, "cohesive_energy_eV_per_atom": 4.78, "band_gap_eV": 0.0, "states_at_fermi_level_per_eV_per_atom": 0.17, "unenhanced_sommerfeld_coefficient_mJ_per_K2_per_mol_of_atoms": 0.4, "density_g_per_cm3": 4.87, "volume_Å3_per_atom": 24.57, "magnetic_order": "none", "formation_energy_with_spin_orbit_eV_per_atom": -1.112, "band_gap_with_spin_orbit_eV": 0.0, "states_at_fermi_level_with_spin_orbit_per_eV_per_atom": 0.21, "dimensions_of_bonding": 3, "is_polar": false, "nearest_neighbours_Å": {"Ge–S": 2.28, "Pa–S": 2.75}, "neighbours": {"Pa": "8 S (4 at 2.75 and 4 at 2.81 Å)", "Ge": "4 S at 2.28 Å [GeS₄, with angles of 88 and 121°]", "S": "1 Ge at 2.28 Å and 2 Pa at 2.75 and 2.81 Å"}, "shortest_distances_of_other_pairs_Å": {"Pa–Ge": 3.97}, "lowest_mixture_of_other_formulas": [{"formula": "Pa2S5", "space_group": "C2/c", "share_of_atoms": 0.583, "formation_energy_eV_per_atom": -1.766, "structure_is_from": "Alexandria"}, {"formula": "GeS2", "space_group": "P2_1/c", "share_of_atoms": 0.375, "formation_energy_eV_per_atom": -0.402, "structure_is_from": "the Materials Project"}, {"formula": "Ge", "share_of_atoms": 0.042}], "energy_above_that_mixture_meV_per_atom": 79}, "structure": {"origin_choice": 2, "cell": {"a": 8.621, "c": 7.934}, "sites": [["Pa", "4a", 0, 0.75, 0.125], ["Ge", "4b", 0, 0.25, 0.375], ["S", "16h", 0, 0.0671, 0.1679]], "relaxed_in": "r²SCAN", "before_relaxation": {"source": "a calculated one from the Alexandria database", "space_group": "I4_1/amd", "origin_choice": 2, "cell": {"a": 8.646, "c": 8.006}, "sites": [["Pa", "4a", 0, 0.75, 0.125], ["Ge", "4b", 0, 0.25, 0.375], ["S", "16h", 0, 0.0668, 0.1641]]}}, "notes_on_the_results": {"notes": ["Through its 8 S, Pa shares edges with 4 Pa and 2 Ge, and corners with 4 Ge. Through its 4 S, Ge shares edges with 2 Pa, and corners with 4 Pa.", "The formation energy is relative to tetragonal Pa, diamond Ge and orthorhombic S₈.", "No lower state came from starting with parallel or opposed spins.", "It has no gap, as the valence and conduction bands overlap, by at least 0.32 eV.", "With spin–orbit coupling it has no gap, as the valence and conduction bands overlap by at least 0.23 eV. Without it there is none, as they overlap by at least 0.32 eV. The two overlaps come from different k-points, so a change in them needn't all be the coupling's."]}, "run_times": {"relaxation_and_ground_state": ["The learned potential PET-MAD, first guess at the structure, which DFT may not use (12 atoms): 12 s on 4 vCPUs (Intel Xeon).", "r²SCAN single point, 8 runs (12 atoms): from 7 s (5×5×5 k-mesh, light settings) to 28 s (5×5×5 k-mesh, spin-polarised, light settings) on 4 vCPUs (Intel Xeon), summing to 96 s.", "r²SCAN single point, 2 runs (24 atoms, spin-polarised, light settings): 8 s (48 k-points) and 16 s (64 k-points) on 16 vCPUs (Intel Xeon).", "r²SCAN relaxation (12 atoms, 5×5×5 k-mesh, 7 steps): 7 s on 16 vCPUs (Intel Xeon).", "r²SCAN single point with band energies, 2 runs (12 atoms, 192 k-points): 13 s (bands at 95 k-points) and 20 s (bands at 248 k-points) on 16 vCPUs (Intel Xeon).", "r²SCAN single point with band energies (12 atoms, 192 k-points, bands at 13 k-points): 11 s on 4 vCPUs (Intel Xeon).", "r²SCAN single point with density of states (12 atoms, 4×4×4 k-mesh, 8×8×8 k-mesh for the density of states): 13 s on 4 vCPUs (Intel Xeon).", "r²SCAN+SOC single point with density of states (12 atoms, 4×4×4 k-mesh, 8×8×8 k-mesh for the density of states): 19 s on 16 vCPUs (Intel Xeon).", "r²SCAN+SOC single point with band energies (12 atoms, 4×4×4 k-mesh, bands at 10 k-points): 8 s on 16 vCPUs (Intel Xeon).", "Together these used 33 vCPU-minutes."]}}